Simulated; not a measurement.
{"formula": "Nb2Fe3Cu", "space_group": "P6_3/mmc", "property": "electric field gradients and quadrupole couplings", "method": {"name": "r²SCAN", "program": "dft", "known_error": "In our tests on 74 crystals, none a known magnet or with a U, 83 quadrupole couplings lay typically 10% from the measured ones, but small ones can be far off, and in four salts with nearly degenerate d orbitals Fe's Mössbauer splittings were mostly 1.6 to 3 times too large."}, "notes": ["The gradients are for atoms at rest. Vzz is the tensor's principal value of largest size. A coupling is the size of eQVzz/h, for the isotope's tabulated quadrupole moment Q (Stone, IAEA, INDC(NDS)-0833, 2021).", "The gradients are those of the magnetic state, whose order, uneven filling of the orbitals or slight distortion can give a site a gradient or an asymmetry that the structure's symmetry forbids. Where it makes a site's atoms differ, the largest is given. An NQR line leaves out the hyperfine field of that order, which would split it.", "The remaining notes are on the crystal's structure and ground state.", "r²SCAN puts the magnetic metals Cr, Fe and Co too low in energy beside many of their compounds, so one that has been made can seem unstable, most of all where that element is among its competing phases.", "r²SCAN can give a metal moments that are too large, or that the real one lacks, and can choose the wrong order."], "caution": "Some of these results are doubtful; see the notes after them.", "values": {"sites": {"Nb": {"Vzz_1e21_V_per_m2": 1.93, "asymmetry": 0.0, "isotope": "93Nb", "quadrupole_coupling_size_MHz": 15.0, "highest_NQR_line_MHz": 2.5}, "Fe": {"Vzz_1e21_V_per_m2": -4.25, "asymmetry": 0.09}, "Cu": {"Vzz_1e21_V_per_m2": -0.29, "asymmetry": 0.0, "Vzz_axis": "along c", "isotope": "63Cu", "quadrupole_coupling_size_MHz": 1.55, "highest_NQR_line_MHz": 0.773}}}, "structure": {"cell": {"a": 4.817, "c": 8.047}, "sites": [["Nb", "4f", "1/3", "2/3", 0.06], ["Fe", "6h", 0.8305, 0.661, 0.25], ["Cu", "2a", 0, 0, 0]], "relaxed_in": "r²SCAN", "starting_structure": "a calculated one from the Alexandria database"}, "ground_state": {"method": "r²SCAN", "program": "dft", "energy_above_hull_meV_per_atom": 19, "magnetic_order": "antiferromagnetic"}, "notes_on_the_results": {"notes": ["By Löwdin's projections, Cu's d orbitals hold 9.63 electrons, and dxy + dx²−y² − (dxz + dyz)/2 − dz² is +0.01, with z along the axis of Vzz. These counts move charge from anions to cations, so they compare only between sites with like neighbours, and to about 0.03 electron. A positive imbalance makes Vzz more positive, but uneven p orbitals, which aren't counted, often outweigh it.", "At Nb and Fe, a coarser mesh of k-points may change the gradient by up to a quarter, or by 0.04 × 10²¹ V/m² where it is small."]}, "run_times": {"this_property": ["r²SCAN single point with electric field gradients, 2 runs (12 atoms, spin-polarised): 45 s (600 k-points) and 77 s (1,352 k-points) on 16 vCPUs (AMD EPYC).", "r²SCAN single point (12 atoms, 600 k-points, spin-polarised): 53 s on 16 vCPUs (AMD EPYC).", "Together these used 47 vCPU-minutes."]}}